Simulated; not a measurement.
{"formula": "Ca2ZnAs2", "space_group": "Cmc2_1", "property": "phonon spectrum", "method": {"name": "harmonic phonons by finite displacements in r²SCAN", "program": "Our DFT code for the forces and phonopy 4.13 for the interpolation, with our own scripts for the force constants and sums", "known_error": "In our tests of r²SCAN on insulators without moments, the highest optical frequency at Γ, without any longitudinal shift, was typically 1.3% from the measured one (91 crystals) and the entropy at 298 K 1.2% (62), with nine in ten within about 6 and 4%, but one soft polar mode was 30% too low."}, "notes": ["The force constants are from frozen waves at 6 distinct wavevectors, on a superlattice that is at least 8 Å across.", "The LO–TO splitting is from Born charges and ε∞ found by perturbation theory in our DFT code with r²SCAN.", "The optical frequencies at Γ are without the shift of the longitudinal modes.", "On a superlattice under 10 Å across the displacements may be off by 5% or more, since it has few of the long waves on which they rest.", "The sums over the modes are given whether or not the crystal survives to each temperature, and leave out anharmonicity and thermal expansion.", "An instability between the calculated wavevectors could be missed, as could a weak one to a uniform strain.", "The Debye temperature is that of a Debye spectrum with the same mean frequency, and can lie far from the usual one, which rests on the sound waves.", "The dispersion's lines are in the reciprocal axes of the conventional cell, and run from Γ up to the wave that doubles the primitive cell. A point with * is interpolated, which is least sure for the lowest branches, and can make a real mode imaginary. At ζ = 0 the longitudinal modes have their shift for that direction. On a superlattice under 10 Å across, a low mode with * can be off by half or more, as one was in our test of HfVGe.", "Wavevectors q are in the reciprocal axes of the conventional cell. After ≡ comes the shortest equivalent one.", "The remaining notes are on the crystal's structure and ground state.", "The gap in r²SCAN is typically 20 to 30% too narrow, by our tests."], "caution": "The crystal's structure or ground state is in some doubt; see the notes after the results.", "structure": {"cell": {"a": 4.188, "b": 15.888, "c": 7.13}, "sites": [["Ca", "4a", 0, 0.0303, 0], ["Ca", "4a", 0, 0.2037, 0.3334], ["Zn", "4a", 0, 0.4063, 0.1542], ["As", "4a", 0, 0.1706, 0.7426], ["As", "4a", 0, 0.4361, 0.7914]], "relaxed_in": "r²SCAN", "starting_structure": "a calculated one, made by putting other elements into a structure from the Materials Project or the Crystallography Open Database and relaxing it with the learned potential PET-OMat"}, "values": {"has_imaginary_modes": false, "highest_frequency_cm-1": 263, "optical_frequencies_at_gamma_cm-1": [85, 90, 92, 99, 116, 118, 120, 127, 130, 137, 140, 157, 160, 163, 176, 177, 177, 182, 192, 200, 200, 204, 211, 216, 225, 227, 260], "highest_longitudinal_frequency_at_gamma_cm-1": 263, "frequencies_at_zone_boundary_cm-1": {"q = (1, 0, 1/2) ≡ (0, 1, 1/2)": [43, 43, 76, 76, 91, 91, 103, 103, 108, 108, 127, 127, 148, 148, 156, 156, 159, 159, 179, 179, 191, 191, 210, 210, 214, 214, 227, 227, 250, 250], "q = (1, 0, 0) ≡ (0, 1, 0)": [44, 56, 72, 74, 81, 87, 103, 108, 114, 114, 117, 131, 135, 155, 155, 155, 158, 173, 178, 184, 191, 197, 202, 204, 211, 214, 220, 232, 251, 254], "q = (0, 0, 1/2)": [46, 46, 66, 66, 70, 70, 99, 99, 125, 125, 129, 129, 143, 143, 148, 148, 169, 169, 180, 180, 197, 197, 206, 206, 212, 212, 230, 230, 250, 250], "q = (1/2, 1/2, 1/2)": [57, 57, 84, 84, 99, 99, 110, 110, 135, 135, 142, 142, 151, 151, 158, 158, 160, 160, 187, 187, 195, 195, 204, 204, 212, 212, 227, 227, 233, 233], "q = (1/2, 1/2, 0)": [80, 85, 91, 92, 99, 104, 110, 117, 122, 133, 137, 138, 145, 147, 151, 157, 161, 171, 178, 178, 192, 195, 197, 201, 207, 213, 219, 223, 243, 250]}, "dispersion_cm-1": {"(ζ, 0, 0)": {"ζ = 0": [0, 0, 0, 85, 90, 92, 99, 116, 118, 120, 127, 130, 137, 141, 157, 160, 163, 176, 177, 177, 182, 192, 200, 200, 211, 216, 225, 227, 260, 260], "ζ = 1/2*": [84, 86, 87, 90, 99, 105, 105, 120, 126, 129, 138, 139, 146, 148, 150, 156, 160, 170, 178, 179, 193, 194, 198, 203, 205, 213, 217, 225, 246, 248], "ζ = 1": [44, 56, 72, 74, 81, 87, 103, 108, 114, 114, 117, 131, 135, 155, 155, 155, 158, 173, 178, 184, 191, 197, 202, 204, 211, 214, 220, 232, 251, 254]}, "(0, ζ, 0)": {"ζ = 0": [0, 0, 0, 85, 91, 92, 99, 116, 118, 120, 127, 130, 137, 140, 157, 160, 169, 176, 177, 178, 192, 194, 200, 204, 211, 216, 225, 227, 241, 263], "ζ = 1/2*": [27, 33, 48, 82, 88, 91, 103, 107, 114, 116, 128, 133, 136, 145, 150, 161, 167, 174, 177, 179, 192, 199, 200, 201, 211, 218, 219, 231, 245, 260], "ζ = 1": [44, 56, 72, 74, 81, 87, 103, 108, 114, 114, 117, 131, 135, 155, 155, 155, 158, 173, 178, 184, 191, 197, 202, 204, 211, 214, 220, 232, 251, 254]}, "(0, 0, ζ)": {"ζ = 0": [0, 0, 0, 87, 90, 92, 100, 116, 118, 120, 127, 133, 137, 140, 157, 160, 163, 177, 177, 182, 188, 193, 200, 204, 211, 216, 222, 225, 244, 260], "ζ = 1/4*": [28, 36, 41, 79, 80, 85, 92, 108, 119, 122, 127, 134, 141, 142, 152, 162, 167, 169, 179, 183, 186, 201, 202, 204, 211, 215, 225, 228, 245, 257], "ζ = 1/2": [46, 46, 66, 66, 70, 70, 99, 99, 125, 125, 129, 129, 143, 143, 148, 148, 169, 169, 180, 180, 197, 197, 206, 206, 212, 212, 230, 230, 250, 250]}}, "density_of_states": {"bin_width_cm-1": 20, "percent_of_modes": [0, 1, 4, 5, 10, 9, 11, 14, 10, 11, 13, 7, 5, 0]}, "mean_frequency_cm-1": 155, "mean_frequency_by_element_cm-1": {"Ca": 173, "Zn": 133, "As": 147}, "debye_temperature_of_the_mean_frequency_K": 297, "widest_gap_cm-1": 0, "zero_point_energy_meV_per_atom": 28.8, "vibrational_free_energy_meV_per_atom": {"50 K": 28, "100 K": 24, "200 K": 4, "298 K": -26, "600 K": -165, "1000 K": -408}, "vibrational_entropy_J_per_K_mol_atoms": {"50 K": 3.4, "100 K": 11.8, "200 K": 25.6, "298 K": 34.8, "600 K": 51.8, "1000 K": 64.4}, "isochoric_heat_capacity_J_per_K_mol_atoms": {"50 K": 7.4, "100 K": 16.6, "200 K": 22.3, "298 K": 23.7, "600 K": 24.6, "1000 K": 24.8}, "isochoric_specific_heat_at_298_K_J_per_g_K": 0.401, "mean_on_site_force_constant_N_per_m": {"Ca": 77, "Zn": 80, "As": 107}, "rms_displacement_along_one_axis_at_298_K_Å": {"Ca": 0.106, "Zn": 0.106, "As": 0.093}, "rms_displacement_along_one_axis_at_0_K_Å": {"Ca": 0.053, "Zn": 0.048, "As": 0.043}, "rms_displacement_by_axis_at_298_K_Å": {"Ca": {"a": 0.098, "b": 0.107, "c": 0.114}, "Zn": {"a": 0.091, "b": 0.109, "c": 0.117}, "As": {"a": 0.082, "b": 0.091, "c": 0.105}}}, "ground_state": {"method": "r²SCAN", "program": "our DFT code", "energy_above_hull_meV_per_atom": 0, "magnetic_order": "none"}, "notes_on_the_results": {"notes": ["The zone's boundary is listed only where a wave doubles the cell. The softest mode there has 48% of its kinetic energy on As, 33% on Ca and 19% on Zn. Ca moves furthest.", "The spectrum has no gap wider than 6 cm⁻¹.", "The remaining notes are on the crystal's structure and ground state.", "Only estimates put some other structures of this formula higher, so one may still be lower. They rest partly on a stored DFT result in ABINIT's r²SCAN, shifted by a fit to the scale of our DFT code's r²SCAN, and partly on a structure that a learned potential relaxed, and DFT didn't."]}, "run_times": {"this_property": ["Our DFT code, r²SCAN single point, 21 runs (10 atoms, 128 k-points): 28 to 48 s each on 4 vCPUs (AMD EPYC), summing to 12 min.", "Our DFT code, r²SCAN single point, 60 runs (20 atoms, 64 k-points): 19 to 30 s each on 16 vCPUs (AMD EPYC), summing to 23 min.", "Our DFT code, r²SCAN DFPT permittivity and Born charges with their ground state (10 atoms, 135 k-points, 450-point k-mesh for the density and further k-points of its own for the field's response): 92 s on 16 vCPUs (AMD EPYC).", "phonopy, phonon spectrum and thermal properties from given force constants (10 atoms): 3 s on 4 vCPUs (AMD EPYC).", "phonopy, phonon density of states from given force constants (10 atoms): 2 s on 4 vCPUs (AMD EPYC).", "phonopy, phonon dispersion from given force constants (10 atoms): 2 s on 4 vCPUs (AMD EPYC).", "Together these used 7.3 vCPU-hours."]}}